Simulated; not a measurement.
{"formula": "Zr2TiZn5", "space_group": "I4/mmm", "property": "electric field gradients and quadrupole couplings", "method": {"name": "r²SCAN", "program": "dft", "known_error": "In our tests on 74 crystals, 83 quadrupole couplings of various elements lay typically 10% from the measured ones, and within 25% four times in five, though small ones can be far off."}, "notes": ["The gradients are for atoms at rest. Vzz is the tensor's principal value of largest size. A coupling is the size of eQVzz/h, for the isotope's tabulated quadrupole moment Q (Stone, IAEA, INDC(NDS)-0833, 2021). A site's number counts its element's sites in the structure's order."], "caution": "Some of these results are doubtful; see the notes after them.", "structure": {"cell": {"a": 4.412, "c": 13.395}, "sites": [["Zr", "4e", 0, 0, 0.2552], ["Ti", "2a", 0, 0, 0], ["Zn", "2b", 0, 0, 0.5], ["Zn", "8g", 0, 0.5, 0.1103]], "relaxed_in": "r²SCAN", "starting_structure": "a calculated one from the Alexandria database"}, "values": {"sites": {"Zr": {"Vzz_1e21_V_per_m2": 1.76, "asymmetry": 0.0, "isotope": "91Zr", "quadrupole_coupling_size_MHz": 7.48, "highest_NQR_line_MHz": 2.24}, "Ti": {"Vzz_1e21_V_per_m2": -3.14, "asymmetry": 0.0, "isotope": "49Ti", "quadrupole_coupling_size_MHz": 18.7, "highest_NQR_line_MHz": 4.02}, "Zn1": {"Vzz_1e21_V_per_m2": 0.66, "asymmetry": 0.0, "Vzz_axis": "along c", "isotope": "67Zn", "quadrupole_coupling_size_MHz": 1.94, "highest_NQR_line_MHz": 0.582}, "Zn2": {"Vzz_1e21_V_per_m2": 2.58, "asymmetry": 0.29, "Vzz_axis": "at right angles to c", "isotope": "67Zn", "quadrupole_coupling_size_MHz": 7.62, "highest_NQR_line_MHz": 2.25}}}, "ground_state": {"method": "r²SCAN", "program": "dft", "energy_above_hull_meV_per_atom": 97, "magnetic_order": "none"}, "notes_on_the_results": {"notes": ["At Zr and Ti, a coarser mesh of k-points may change the gradient by up to a quarter, or by 0.04 × 10²¹ V/m² where it is small."]}, "run_times": {"this_property": ["r²SCAN single point with electric field gradients (8 atoms, 3,087 k-points): 14 s on 16 vCPUs (AMD EPYC).", "r²SCAN single point with electric field gradients (8 atoms, 1,600 k-points): 23 s on 4 vCPUs (AMD EPYC).", "Together these used 5.3 vCPU-minutes."]}}